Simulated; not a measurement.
{"formula": "Ta4W3Rh", "space_group": "Pmmm", "property": "plasma frequency and Fermi velocity", "method": {"name": "r²SCAN", "program": "The DFT code and BoltzTraP2 26.3.1", "known_error": "In our tests on 28 metals, its plasma frequencies missed the measured ones by 13% in the median and were mostly too high, most of all in the magnets Fe and FeSn, at 1.7 and 2.6 times the measured."}, "notes": ["BoltzTraP2 interpolated the bands from 4725 irreducible k-points. The sums over the Fermi surface are at 300 K, without spin–orbit coupling. The plasma frequency is Drude's, unscreened. All electrons are taken to have one mean free path λ, which isn't calculated. Correlations that make electrons heavier are left out."], "values": {"plasma_frequency_eV": 5.03, "rms_fermi_velocity_1e5_m_per_s": 5.19, "resistivity_times_mean_free_path_1e-16_ohm_m2": 11.2, "lowest_plasma_frequency_eV": 4.81, "highest_plasma_frequency_eV": 5.4, "resistivity_times_mean_free_path_along_best_axis_1e-16_ohm_m2": 9.75, "resistivity_times_mean_free_path_along_worst_axis_1e-16_ohm_m2": 12.1}, "structure": {"cell": {"a": 3.229, "b": 4.547, "c": 9.032}, "sites": [["Ta", "1a", 0, 0, 0], ["Ta", "1c", 0, 0, 0.5], ["Ta", "2r", 0, 0.5, 0.25], ["W", "1f", 0.5, 0.5, 0], ["W", "2s", 0.5, 0, 0.2546], ["Rh", "1h", 0.5, 0.5, 0.5]], "relaxed_in": "r²SCAN", "starting_structure": "a calculated one from the Alexandria database"}, "ground_state": {"method": "r²SCAN", "program": "dft", "energy_above_hull_meV_per_atom": 20, "magnetic_order": "none"}, "notes_on_the_results": {"notes": ["The plasma frequency is 5.40 eV along a, 4.87 along c and 4.81 along b, with a root mean square of 5.03. On their own k-mesh, these sums have 0.60 states per eV and atom at the Fermi level.", "The resistivity times λ is 9.75 × 10⁻¹⁶ Ω m² along a, 12.1 along c and 12.1 along b, with a harmonic mean of 11.2."]}, "run_times": {"this_property": ["r²SCAN single point with band energies (8 atoms, 324 k-points, bands at 112 k-points): 20 s on 4 vCPUs (AMD EPYC).", "r²SCAN single point with band energies, 12 runs (8 atoms, 324 k-points): from 9 s (bands at 264 k-points) to 21 s (bands at 1,182 k-points) on 16 vCPUs (AMD EPYC), summing to 2.9 min.", "BoltzTraP2, band interpolation and Boltzmann transport, 4 runs (8 atoms): from 7 s (7 bands, 112 irreducible k-points) to 26 s (8 bands, 1,740 irreducible k-points) on 4 vCPUs (AMD EPYC), summing to 51 s.", "BoltzTraP2, band interpolation and Boltzmann transport (8 atoms, 8 bands, 4,725 irreducible k-points): 92 s on 32 vCPUs (AMD EPYC).", "Together these used 1.7 vCPU-hours."]}}